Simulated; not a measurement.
{"formula": "Li8TaNb7O24", "space_group": "R3", "property": "effective masses", "method": {"name": "r²SCAN without spin–orbit coupling or phonons, as the bare bands' conductivity masses, averaged over each edge's carriers at 300 K", "program": "The DFT code and BoltzTraP2 26.3.1", "known_error": "We have no test on bands as narrow as its holes', whose masses depend strongly on the functional, and whose real carriers often hop as small polarons, while in our tests the electrons' masses of 12 semiconductors were 8% off HSE06's."}, "notes": ["A carrier's mass is the harmonic mean over directions.", "The distance to the next band is the least at one k-point, among the states within 0.1 eV of the edge.", "Spin–orbit coupling on its heavy atoms can change the masses markedly.", "The calculated cell is nearly 4 copies of a smaller one. That folds the bands, so the next band can be the same one, brought from another wavevector.", "The remaining notes are on the crystal's structure and ground state.", "In a wide-gap oxide of Ti, V, Nb, Ta, Mo or W, the gap in r²SCAN is typically 0 to 15% below the measured edge of absorption, by our tests."], "values": {"electron_mass_mₑ": 2.5, "electron_masses_by_direction_mₑ": {"in the ab plane": 3.0, "along c": 1.8}, "electron_density_of_states_mass_mₑ": 8.2, "effective_density_of_conduction_states_at_300_K_per_cm3": 5.9e+20, "distance_to_the_next_conduction_band_eV": 0.0, "hole_mass_mₑ": 4.9, "hole_masses_by_direction_mₑ": {"in the ab plane": 4.0, "along c": 8.1}, "hole_density_of_states_mass_mₑ": 7.5, "effective_density_of_valence_states_at_300_K_per_cm3": 5.1e+20, "distance_to_the_next_valence_band_eV": 0.0}, "structure": {"cell": {"a": 10.274, "c": 13.874}, "sites": [["Li", "3a", 0, 0, 0], ["Li", "3a", 0, 0, 0.4978], ["Li", "9b", 0.0001, 0.4999, 0.4984], ["Li", "9b", 0.1666, 0.8326, 0.3323], ["Ta", "3a", 0, 0, 0.7836], ["Nb", "3a", 0, 0, 0.2802], ["Nb", "9b", 0.0021, 0.5017, 0.281], ["Nb", "9b", 0.1666, 0.8334, 0.1135], ["O", "9b", 0.0222, 0.1717, 0.2171], ["O", "9b", 0.022, 0.3508, 0.7168], ["O", "9b", 0.0225, 0.6721, 0.2174], ["O", "9b", 0.0237, 0.8515, 0.7173], ["O", "9b", 0.1494, 0.4777, 0.217], ["O", "9b", 0.1497, 0.6719, 0.7173], ["O", "9b", 0.1616, 0.0185, 0.8834], ["O", "9b", 0.1615, 0.1445, 0.3839]], "relaxed_in": "r²SCAN", "starting_structure": "an ordered model of a disordered alloy, made by putting other elements into a structure from the Materials Project or the Crystallography Open Database and relaxing it with the learned potential PET-OMat"}, "ground_state": {"method": "r²SCAN", "program": "dft", "energy_above_hull_meV_per_atom": 0, "magnetic_order": "none"}, "run_times": {"this_property": ["r²SCAN single point with band energies, 6 runs (40 atoms, 3×3×3 k-mesh): from 16 s (bands at 22 k-points) to 1.8 min (bands at 320 k-points) on 16 vCPUs (AMD EPYC), summing to 5.3 min.", "r²SCAN single point with band energies (40 atoms, 3×3×3 k-mesh, bands at 2 k-points): 16 s on 4 vCPUs (AMD EPYC).", "BoltzTraP2, band interpolation and Boltzmann transport (40 atoms, 30 bands, 518 irreducible k-points): 23 s on 4 vCPUs (AMD EPYC).", "Together these used 87 vCPU-minutes."]}}